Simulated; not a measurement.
{"formula": "RbCu2P2S6", "space_group": "P-1", "property": "refractive index and optical absorption", "method": {"name": "r²SCAN+rVV10 by independent particles, moved to HSE06's gap, without excitons, local fields, phonons or spin–orbit coupling", "program": "dft", "known_error": "We have no test on magnets, and in our tests on 54 other crystals with direct gaps over 1.2 eV, it missed the refractive index measured below the gap by 3% on average."}, "notes": ["The onsets share the error of HSE06's gap. We have no test on such magnets, and in our tests on 44 magnetic insulators of 3d metals HSE06 missed the measured gap by 0.7 eV on average.", "The remaining notes are on the crystal's structure and ground state.", "r²SCAN+rVV10 can choose the wrong magnetic order, or give one to a crystal that really has none."], "caution": "Some of these results are doubtful; see the notes after them.", "structure": {"cell": {"a": 6.253, "b": 6.764, "c": 7.877, "alpha": 74.46, "beta": 66.03, "gamma": 63.06}, "sites": [["Rb", "1a", 0, 0, 0], ["Cu", "2i", 0.2897, 0.2131, 0.4153], ["P", "2i", 0.3607, 0.6476, 0.4442], ["S", "2i", 0.0421, 0.7555, 0.6629], ["S", "2i", 0.3328, 0.5418, 0.2425], ["S", "2i", 0.4378, 0.1471, 0.6594]], "relaxed_in": "r²SCAN+rVV10", "starting_structure": "a calculated one from the Alexandria database"}, "values": {"refractive_index_at_long_wavelengths": 3.22, "electronic_permittivity": 10.4, "refractive_index_at_589_nm": 2.03, "refractive_index_at_589_nm_by_polarisation": {"at 49° from b": 1.95, "at 3° from a": 1.97, "at 44° from c": 2.17}, "birefringence_at_long_wavelengths": 1.354, "birefringence_at_589_nm": 0.224, "abbe_number": null, "onset_of_direct_absorption_at_1_per_μm_eV": 0.61, "onset_above_band_gap_eV": 0.08, "onset_of_direct_absorption_at_10_per_μm_eV": 0.63, "direct_absorption_at_589_nm_per_μm": 1.5, "efficiency_of_an_ideal_solar_cell_0.5_μm_thick_by_direct_absorption_percent": 14.5}, "ground_state": {"method": "r²SCAN+rVV10", "program": "dft", "energy_above_hull_meV_per_atom": 88, "magnetic_order": "antiferromagnetic"}, "notes_on_the_results": {"notes": ["Every transition is moved up by 0.45 eV, which makes the least direct gap 0.61 eV, as in HSE06. The band gap in HSE06 is 0.53 eV, and without phonons nothing is absorbed between the two.", "The transition across r²SCAN+rVV10's least direct gap is weak: its Kane energy 2|p|²/m is 0.07 eV, as a mean over polarisations. No transition at that point up to 3.0 eV higher has a mean Kane energy of 1 eV. But absorption is strong just above that gap, so the transition across the least direct gap doesn't describe the edge.", "Some polarisation reaches 1 per μm at 0.61 eV, and at 0.71 eV all of them do, a spread of 0.09 eV. The first polarisation lies at 50° from b and the last nearly perpendicular to the ab plane, 82° apart.", "Up to 8 eV, the mean ε₂, smoothed by 0.1 eV, has peaks of 13 at 0.8 eV and 5.2 at 4.9 eV.", "Light of 589 nm lies above the direct gap, so the index there is the real part of a complex one, which we haven't tested and which can change fast with the wavelength. The mean index rises by 0.1948 from 656 to 486 nm, for an Abbe number of 5.3, which doesn't count, since the crystal absorbs at or near those wavelengths.", "Sunlight (AM1.5G) offers 65.7 mA/cm² above the band gap of 0.53 eV, of which a film 500 nm thick on a mirror, with no reflection at its front, absorbs 58.9 by direct transitions. With only the radiative loss of a perfect absorber with that gap, a film's efficiency would be 14.5%. That is as uncertain as the absorption near the edge.", "The shift exceeds the gap that it corrects, so the strength of the absorption near the edge is uncertain. Where that absorption is strong, the index is uncertain too, even at long wavelengths. In a magnet one shift for all transitions is crude, and those within an ion's own shell, which colour many such crystals, are missing. Local fields, which are strong in a molecule or a molecular ion, would lower the index most along its bonds, and can halve the birefringence.", "The remaining notes are on the crystal's structure and ground state.", "DFT often gives a metal weak moments that the real one lacks, so this one's may not be real.", "In r²SCAN+rVV10, a gap as narrow as this crystal's is often half the real one, or less."]}, "run_times": {"this_property": ["HSE06 single point with band energies, 2 runs (22 atoms, 18 k-points, spin-polarised): 60 s (bands at 8 k-points) and 60 s (bands at 7 k-points) on 32 vCPUs (Intel Xeon).", "PBEsol+U single point (22 atoms, 8 k-points, spin-polarised): 10 s on 4 vCPUs (Intel Xeon).", "HSE06 single point (22 atoms, 18 k-points, spin-polarised): 32 s on 32 vCPUs (Intel Xeon).", "r²SCAN+rVV10 single point with independent-particle optics (22 atoms, 192 k-points, 192 bands, k·p interpolation between the k-points, spin-polarised): 5.1 min on 16 vCPUs (Intel Xeon).", "r²SCAN+rVV10 single point with independent-particle optics (22 atoms, 192 k-points, 1 k-point for the optics, 28 empty bands, spin-polarised): 2.5 min on 16 vCPUs (Intel Xeon).", "Together these used 3.4 vCPU-hours."]}}